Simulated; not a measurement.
{"formula": "Pt3Ge0.75Ga0.25", "space_group": "I4/mcm", "property": "random alloy", "of": {"alloy": "Pt3Ge1-xGax", "x": 0.25}, "method": {"name": "r²SCAN on a special quasirandom cell of 64 atoms, at 0 K and without the entropy of mixing", "program": "The DFT code, and icet 4.0 for the arrangement", "known_error": "We have no test on such alloys, and in our tests on eight alloys of two metals, the mixing energy missed the measured or fitted one by 17 meV per atom on average, and by 48 in Cu–Au."}, "notes": ["Neither end member was found to have moments, and the cell was calculated without spin.", "The cell holds only 4 Ga atoms, so it is a rough stand-in for a random alloy."], "caution": "Some of these results are doubtful; see the notes after them.", "structure": {"cell": {"a": 5.567, "c": 7.879}, "sites": [["Pt", "4a", 0, 0, 0.25], ["Pt", "8h", 0.1971, 0.6971, 0], [{"Ge": 0.75, "Ga": 0.25}, "4b", 0, 0.5, 0.25]], "relaxed_in": "r²SCAN", "starting_structure": "one between the relaxed Pt3Ge and Pt3Ga, both begun in the structure of Pt3Ge, which is a calculated one from the Materials Project"}, "values": {"mixing_energy_meV_per_atom": -9.6, "interaction_parameter_eV_per_shared_site": -0.205, "formation_energy_eV_per_atom": -0.359, "density_g_per_cm3": 17.88, "volume_Å3_per_atom": 15.26, "volume_above_vegards_law_percent": 0.4}, "ground_state": {"method": "r²SCAN", "program": "dft", "energy_above_hull_meV_per_atom": 1}, "notes_on_the_results": {"notes": ["The cell didn't keep the structure that is given, since the atoms of one kind of site moved 0.19 Å together, so its values are those of a distorted form.", "By a learned potential, Pt3Ge would distort in this structure and gain 15 meV per atom. Its energy and volume leave that out, while the alloy's cell was free to distort, so the mixing energy may be too low, and the departure from Vegard's law may be the distortion's.", "Among measured and predicted phases the hull is of Pt2Ge (I4/mmm), Pt3Ga (P4/mbm) and Pt, and lies 11 meV per atom below the end members in this structure, from which the mixing energy is taken.", "The mixing energy takes the end members on the cell's own k-points, and would be −9.6 meV per atom with them on their usual meshes. In our tests on small cells of metals, the k-points left errors of up to 4 meV per atom in the mixing energy.", "The structure is the supercell's average, in Pt3Ge's symmetry, and the atoms lie up to 0.27 Å from its sites. A learned potential took the relaxation's first steps, and DFT finished it.", "The formation energy is relative to fcc Pt, diamond Ge and α-Ga."]}, "run_times": {"this_property": ["r²SCAN single point, 5 runs (8 atoms): from 8 s (75 k-points, spin-polarised) to 15 s (9×9×9 k-mesh) on 4 vCPUs (AMD EPYC), summing to 57 s.", "r²SCAN relaxation (8 atoms, 7×7×7 k-mesh, 7 steps): 16 s on 4 vCPUs (AMD EPYC).", "r²SCAN single point with band energies, 3 runs (8 atoms, 7×7×7 k-mesh): from 9 s (bands at 13 k-points) to 21 s (bands at 163 k-points) on 4 vCPUs (AMD EPYC), summing to 40 s.", "r²SCAN single point with band energies (8 atoms, 7×7×7 k-mesh, bands at 572 k-points): 16 s on 16 vCPUs (AMD EPYC).", "r²SCAN single point with density of states (8 atoms, 6×6×6 k-mesh, 12×12×12 k-mesh for the density of states): 14 s on 4 vCPUs (AMD EPYC).", "r²SCAN+SOC single point with density of states (8 atoms, 6×6×6 k-mesh, 12×12×12 k-mesh for the density of states): 13 s on 16 vCPUs (AMD EPYC).", "r²SCAN+SOC single point with band energies (8 atoms, 6×6×6 k-mesh, bands at 10 k-points): 10 s on 16 vCPUs (AMD EPYC).", "The learned potential PET-MAD, first guess at the structure, which DFT may not use (8 atoms): 15 s on 4 vCPUs (Intel Xeon).", "r²SCAN single point, 7 runs (8 atoms): from 4 s (7×7×7 k-mesh, light settings) to 20 s (10×10×10 k-mesh) on 4 vCPUs (AMD EPYC), summing to 76 s.", "r²SCAN single point (64 atoms, 5×5×5 k-mesh): 5.7 min on 16 vCPUs (AMD EPYC).", "r²SCAN relaxation (8 atoms, 7×7×7 k-mesh, 5 steps): 16 s on 4 vCPUs (AMD EPYC).", "r²SCAN relaxation (64 atoms, 60 k-points, 7 steps): 4.3 min on 16 vCPUs (AMD EPYC).", "r²SCAN single point with band energies (8 atoms, 7×7×7 k-mesh, bands at 163 k-points): 22 s on 4 vCPUs (AMD EPYC).", "The learned potential PET-MAD, relaxations of the shaken end members, with the choice of their supercell (64 atoms): 91 s on 4 vCPUs (AMD EPYC).", "icet and the learned potential PET-MAD, search for a special quasirandom structure, and its relaxation to start DFT from (64 atoms): 49 s on 4 vCPUs (Intel Xeon).", "Together these used 3.3 vCPU-hours.", "Of these, the runs added for a random alloy's supercell (methods run: r²SCAN, a learned potential) used 3.2 vCPU-hours.", "A calculation may also rest on runs that weren't added for it.", "Its runs, timed or not, include those on its pure end members."]}}